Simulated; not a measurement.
{"formula": "BaAg2Sn2", "space_group": "I4/mmm", "property": "surface energy and work function", "of": {"face": "(0 0 1)", "terminations": ["Sn, with 2 Ag at 1.43 Å beneath it as cut", "Ba, with Sn at 1.44 Å beneath it as cut"]}, "method": {"name": "r²SCAN on a slab", "program": "dft", "known_error": "In our r²SCAN tests, work functions were 0.2 eV too low on average and up to 0.7 (37 faces of 16 crystals), and five elements' mean surface energies within 21% of measurement; compounds' are untested."}, "notes": ["The surface stress is rough: in our test on one face of a metal, it went from 0.8 to 1.9 N/m with the mesh and the thickness.", "The cut breaks 17.0 Ba–Ag (3.76 Å), 17.0 Ba–Sn (3.72 Å) and 4.3 Sn–Sn (2.89 Å) bonds per nm², for the two new faces together.", "The slab's two sides differ, so its energy and stress are their means, and any pair of numbers is in the order of the terminations.", "The slab is bare and stoichiometric. A learned potential (PET-OMat) chose its cut and starting positions, from which r²SCAN relaxed it, with its middle held. A reconstruction may have been missed, and no other thickness was tried.", "The values leave out spin–orbit coupling."], "caution": "The crystal's structure or ground state is in some doubt; see the notes after the results.", "structure": {"cell": {"a": 4.85, "c": 11.504}, "sites": [["Ba", "2a", 0, 0, 0], ["Ag", "4d", 0, 0.5, 0.25], ["Sn", "4e", 0, 0, 0.3746]], "relaxed_in": "r²SCAN", "starting_structure": "a measured one from the Crystallography Open Database", "slab": {"atoms": 30, "thickness_A": 17.3, "surface_cell": {"a": 4.85, "b": 9.7, "gamma": 90.0}}}, "values": {"mean_surface_energy_J_per_m2": 0.81, "work_function_eV": [4.39, 2.02], "mean_tensile_surface_stress_averaged_over_directions_N_per_m": -0.2, "outer_atoms_move_out_from_slab_middle_A": [{"Sn": -0.28}, {"Ba": -0.37}]}, "ground_state": {"method": "r²SCAN", "program": "dft", "energy_above_hull_meV_per_atom": 0, "magnetic_order": "none"}, "notes_on_the_results": {"notes": ["Relaxing doubles the face's cell.", "Another cut of this face gives 0.84 J/m².", "The remaining notes are on the crystal's structure and ground state.", "Learned potentials relaxed some other structures of this formula and put them higher, and DFT didn't calculate them, so one may still be lower."]}, "run_times": {"this_property": ["The learned potential PET-OMat, first guess at the structure, which DFT may not use (5 atoms): 8 s on 4 vCPUs (AMD EPYC).", "The learned potential PET-OMat, screening and relaxations of candidate slabs, 3 runs (at most 112 atoms): from 41 s (1 face) to 4.1 min (13 faces) on 16 vCPUs, summing to 5.5 min.", "r²SCAN relaxation in a fixed cell, 5 runs (cell with vacuum): from 58 s (20 atoms, 64 k-points, 4 steps) to 96 s (40 atoms, 24 k-points, 5 steps) on 16 vCPUs (AMD EPYC), summing to 6.4 min.", "r²SCAN single point, 8 runs: from 22 s (10 atoms, 768 k-points) to 1.7 min (40 atoms, 54 k-points, cell with vacuum) on 16 vCPUs (AMD EPYC), summing to 8.6 min.", "r²SCAN single point, 2 runs (5 atoms): 80 s (2,160 k-points) and 92 s (1,584 k-points) on 4 vCPUs (AMD EPYC).", "Together these used 5.7 vCPU-hours.", "These runs were for 5 cuts of its faces together."]}}